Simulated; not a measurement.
{"material": "amorphous In₅₆Al₂₄Zn₂₀ oxide", "nominal_atomic_percent": {"Al": 10.0, "In": 23.33, "O": 58.33, "Zn": 8.33}, "how_its_cells_were_made": "The learned potential PET-MAD-S 1.6 cooled 6 melts of about 100 atoms (starting temperature 3100 to 3600 K) at 69 to 79 K/ps, with its pressure corrected to DFT's, to 45% of their starting temperature, and then to 300 K in a few ps. VASP, in r²SCAN+rVV10 without spin, then relaxed each glass's atoms and volume at 0 K. Springs kept the hot anions from pairing. So fast a quench leaves more disorder than a real glass has, and the composition may really crystallise or unmix.", "cell": "Number 1 of 6. One cell's values scatter about the glass's.", "atoms_in_the_cell": {"Al": 10, "In": 24, "O": 59, "Zn": 8}, "structure": {"method": "A learned potential's quench, last relaxed in r²SCAN+rVV10 by our DFT code.", "cubic_cell_side_angstrom": 10.768, "positions_angstrom": {"Al": [[1.29, 5.68, 5.21], [3.95, 6.54, 6.03], [3.77, 7.08, 9.28], [3.1, 3.13, 5.84], [6.26, 1.83, 10.72], [6.13, 7.17, 3.2], [1.33, 7.74, 7.6], [9.62, 8.71, 0.98], [10.24, 3.69, 4.92], [3.02, 2.15, 10.55]], "In": [[0.63, 10.7, 9.32], [1.6, 5.11, 10.12], [6.28, 9.99, 7.6], [4.21, 9.33, 4.08], [9.52, 5.3, 7.72], [4.53, 3.81, 8.18], [7.15, 4.68, 5.51], [9.18, 0.4, 6.36], [10.3, 5.77, 2.56], [6.13, 8.6, 0.32], [8.86, 7.99, 5.36], [4.74, 4.99, 0.64], [9.67, 0.79, 3.4], [7.53, 3.7, 2.67], [3.16, 10.74, 7.01], [0.93, 2.7, 7.86], [7.05, 10.12, 2.82], [8.82, 8.2, 8.85], [6.34, 6.6, 7.94], [2.28, 8.08, 1.03], [9.82, 3.19, 0.35], [1.02, 8.85, 4.2], [4.38, 2.11, 2.45], [6.0, 1.32, 5.32]], "O": [[2.52, 10.04, 5.14], [2.02, 1.68, 6.36], [4.55, 10.71, 8.48], [5.5, 8.73, 2.39], [0.12, 7.61, 1.49], [0.84, 0.07, 3.15], [8.29, 9.28, 7.07], [3.83, 4.25, 2.33], [9.88, 9.46, 10.12], [6.05, 6.51, 1.27], [8.32, 3.73, 7.01], [10.28, 1.13, 7.96], [6.8, 0.04, 0.56], [2.04, 6.8, 8.91], [0.02, 6.9, 4.38], [10.1, 9.66, 5.08], [3.11, 5.03, 5.17], [7.84, 0.45, 4.43], [4.63, 2.49, 6.45], [8.76, 4.9, 1.35], [7.6, 8.1, 3.7], [5.14, 10.18, 5.86], [7.94, 6.46, 6.44], [5.0, 5.73, 9.39], [8.13, 6.11, 9.14], [6.03, 3.08, 1.28], [9.0, 2.28, 2.15], [2.15, 1.46, 9.21], [5.19, 0.46, 3.38], [0.2, 4.61, 6.28], [5.9, 2.77, 9.23], [4.48, 1.25, 0.25], [8.09, 2.16, 10.24], [7.27, 1.04, 7.09], [5.34, 5.26, 6.61], [1.96, 9.96, 0.18], [4.8, 7.31, 4.61], [2.59, 3.97, 7.44], [2.06, 7.09, 6.09], [6.19, 3.1, 4.25], [8.89, 4.5, 4.18], [1.62, 9.46, 7.89], [10.63, 1.22, 0.16], [10.7, 4.11, 9.2], [4.33, 7.47, 7.56], [10.38, 7.29, 7.68], [6.43, 5.48, 3.62], [8.16, 7.94, 0.48], [0.77, 4.46, 3.87], [0.65, 4.49, 1.14], [3.31, 3.81, 10.15], [4.15, 8.44, 10.39], [10.27, 1.96, 5.07], [2.62, 8.37, 3.0], [2.38, 2.1, 1.43], [3.01, 6.29, 0.38], [6.67, 8.46, 9.0], [9.08, 10.05, 1.98], [2.99, 2.5, 4.11]], "Zn": [[1.23, 0.55, 1.38], [1.95, 3.71, 2.52], [3.76, 10.34, 10.15], [4.66, 4.73, 3.97], [8.77, 0.48, 0.29], [7.63, 2.52, 8.34], [1.74, 1.06, 4.53], [7.72, 6.06, 0.28]]}}, "density": {"method": "The volume that VASP's r²SCAN+rVV10 gave after the learned potential's quench.", "known_error": "It was 4% from the measured density (root mean square) in 45 oxide glasses and dense films.", "g_per_cm3": 5.97}, "thermal_conductivity": {"method": "Calculated by the harmonic theory of Allen and Feldman, in r²SCAN+rVV10 without spin, by our plane-wave PAW DFT code. That relaxed the cell's atoms again at its volume, to 0.003 eV/Å, and found its force constants by perturbation theory, at 500 eV and Γ. They were interpolated to 4×4×4 wavevectors, with the long-ranged forces of the Born charges. A mode's diffusivity sums its couplings to the others by the heat flux, and we gave that sum's delta function a Gaussian's standard deviation of 1.1 meV, which is four spacings of the lower half of the modes. The modes have Bose–Einstein statistics, and the structure is frozen at every temperature. Anharmonicity, the long free paths of sound waves, any electrons' heat and a film's interfaces are left out.", "known_error": "It usually reads low, and it failed its check on films. For about 55 bulk oxide glasses at room temperature, it gave a median 0.8 of the measured value, and 0.65 to 1.1 for eight in ten. About a quarter of those were measured as diffusivities, which we multiplied by our own heat capacities. For 19 oxide and nitride films the median was 0.8 too, but that range was 0.5 to 1.6, and it predicted the changes between one laboratory's films no better than assuming none. In–Zn and In–Ga–Zn oxides read 0.45 to 0.75, and no oxide of Hf or Zr could be checked. Other temperatures are nearly unchecked, and the cold values can be much lower still, as Si₃N₄'s was at 100 K.", "at_300_k_w_per_m_k": 0.811, "along_x_y_and_z_at_300_k_w_per_m_k": [0.857, 0.747, 0.83], "by_temperature_w_per_m_k": {"100 K": 0.423, "150 K": 0.575, "200 K": 0.683, "250 K": 0.759, "300 K": 0.811, "400 K": 0.875, "500 K": 0.91, "600 K": 0.93}}, "dielectric_response": {"method": "Perturbation theory in r²SCAN+rVV10 by our DFT code, on a shifted 2×2×2 mesh, with the ions' part from the harmonic modes at Γ. One soft mode can dominate that part in a cell.", "known_error": "These weren't themselves checked against measurements. In 356 oxide cells both constants were a median 2% above those of a method in VASP, whose static constant erred by about 25% against measured oxides. That one was 1.6 to 1.8 times too high for five of nine films with much La or Zr, and only 0.4 to 0.6 of the four highest measured constants, those of Nb₂O₅, SrTa₂O₆, LaLuO₃ and a bismuth borate.", "electronic_dielectric_constant": 4.0, "static_dielectric_constant": 13.0, "mean_born_charges_e": {"Al": 2.82, "In": 3.23, "O": -2.08, "Zn": 2.1}}, "run_times": ["r²SCAN+rVV10 relaxation, perturbation theory with a field and Allen–Feldman sums in our DFT code (101 atoms): 541 s on 16 vCPUs (AMD EPYC)."]}